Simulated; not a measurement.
{"formula": "MnH2Cl4", "space_group": "C2/m", "property": "band gap", "method": {"name": "HSE06, without phonons or spin–orbit coupling", "program": "dft"}, "notes": ["Whether the gap is direct is judged in the zone of the magnetic cell, which is twice as large as the crystal's primitive cell and folds its bands.", "Excitations within a partly filled d shell can absorb light far below this gap.", "The remaining notes are on the crystal's structure and ground state.", "r²SCAN+U+rVV10 can choose the wrong magnetic order, or give one to a crystal that really has none."], "caution": "The crystal's structure or ground state is in some doubt; see the notes after the results.", "structure": {"cell": {"a": 11.621, "b": 3.688, "c": 6.47, "beta": 94.22}, "sites": [["Mn", "2a", 0, 0, 0], ["H", "4i", 0.2294, 0, 0.2711], ["Cl", "4i", 0.129, 0, 0.3563], ["Cl", "4i", 0.3804, 0, 0.1324]], "relaxed_in": "r²SCAN+U+rVV10 (U = 1.7 eV on Mn)", "starting_structure": "a calculated one from the Alexandria database"}, "values": {"band_gap_eV": 4.65, "gap_type": "indirect, but nearly direct", "least_direct_gap_eV": 4.66, "sizes_of_the_largest_moments_within_atomic_spheres_μB": {"Mn": 4.48}}, "ground_state": {"method": "r²SCAN+U+rVV10", "program": "dft", "energy_above_hull_meV_per_atom": 24, "band_gap_eV": 3.85, "magnetic_order": "antiferromagnetic", "kind_of_order_is_decided_in_this_method": false}, "notes_on_the_results": {"notes": ["The remaining notes are on the crystal's structure and ground state.", "The crystal's relaxation moved far from the starting structure.", "The crystal's relaxation began in space group P-1 with 7 atoms in the primitive cell, and ended within 0.03 Å of the higher symmetry of space group C2/m.", "The magnetic order is undecided, since the lowest states are too close to rank with confidence.", "The gap depends on the order: in r²SCAN+U+rVV10 and on the same k-points, another state, with a net moment of 5.0 μB per formula unit, has a gap that is 0.17 eV narrower."], "on_the_method": {"known_error": "We have no test on such salts of divalent manganese, and in our tests on ten ionic halides without moments, to which it gave 4 to 6 eV, HSE06 was 1.1 to 2.6 eV narrower than the measured band gap."}}, "run_times": {"this_property": ["HSE06 single point with band energies (14 atoms, 20 k-points, bands at 7 k-points, spin-polarised): 14 s on 16 vCPUs (AMD EPYC)."]}}